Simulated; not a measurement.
{"material": "Y2Ni3Si5", "space_group": "Ibam (72)", "method": "Plane-wave PAW DFT in our DFT code, on a perfect, fully ordered crystal, which may really be disordered, or stable only at another pressure or temperature. The main method, r²SCAN, relaxed it at 0 K within its space group, and searched its primitive cell for a lower electronic or magnetic state. Its Fermi surface is in r²SCAN, PBEsol, LAK (the meta-GGA of Lebeda, Aschebrock and Kümmel), HSE06 and r²SCAN with spin–orbit coupling, all from that structure and any moments, with no further search. Spin–orbit coupling is left out unless it's named. The interpolated bands were cut into sheets at a row of energies, for a thermal mean at 295 K, and Chambers's formula was summed over the electrons' semiclassical orbits on them, without magnetic breakdown. Except in any section on phonons, the scattering isn't calculated. Every state is assumed to have either the same mean free path λ or the same relaxation time, whose size then cancels from the weak-field Hall coefficient. In r²SCAN, PBEsol, LAK, HSE06 and r²SCAN with spin–orbit coupling the sheets are the program's coarser ones, since the run with the usual ones failed. The Hall tensors for assumed scattering in r²SCAN, PBEsol, LAK, HSE06 and r²SCAN with spin–orbit coupling, at 295 K, and any bands' parts of them, come instead from further runs, in which our own code summed the weak-field limit of Chambers's formula over the sheets' triangles, with no orbits. Those sheets were cut at the usual accuracy, though in r²SCAN, PBEsol, LAK, HSE06 and r²SCAN with spin–orbit coupling without the program's optional refinement.", "definitions": "The Hall tensor R is that of E = (R B) × J, and is negative for electrons. Its mean is a third of its trace. The Hall density is 1/|eR|, from that mean, and counts the carriers only for a single round pocket. ρλ is the resistivity times an equal path, and its mean is that of the mean conductivity. The Hall mobility is the size of the mean R over the mean resistivity, so in an anisotropic metal it mixes directions. It's left out where the anisotropy is extreme, or puts it above the mobility for every choice of axes. The ballistic conductance is per area of the named plane. x lies along a, y in the plane of a and b, and z at right angles to both.", "tests": "Our tests, as shares of a Hall tensor's largest component (or of 0.5e-10 m³/C, if that is more), for assumed scattering: in the main method, finer meshes and sheets moved about 4,000 metals' tensors at 0 K by a median 0.3%, about one in 100 by over 10%, and the worst by 56%. Our own sum over the triangles stands in for the orbits where the usual sheets failed, where ρλ differs over tenfold between directions, or where the tensors at 0 and 295 K lie very far apart. In PBEsol, VASP with BoltzTraP2 repeated 131 cells of up to 8 atoms within a median 2.5% for equal paths and 5% for equal times, though a tenth were over about 20% off, and the worst 73%. The finer settings moved the mean transverse magnetoresistance at 100 T nm by a median 0.3% of itself and up to 20%, where it's over 0.001%. HSE06's k-mesh is twice as coarse as the others', and neither it nor the phonons' meshes were tested.", "lab_check": "Our Hall coefficients missed their lab check, which was fixed beforehand for equal paths. In 15 nonmagnetic compounds at room temperature, two of them silicides and none an aluminide, the main method's differed from the measured ones by a median 59%, with one sign wrong, and 5 of 14 elements' signs were wrong too. For equal times the compounds' differed by 57%, with no sign wrong. With the phonons' own scattering they differed by 39%, with no sign wrong, in the 14 that gave a value. Most of the measurements are of films or were read off figures, and three doubtful ones were left out. Other studies of three of our worst misses, which we looked for only afterwards, differ from those used by up to tenfold and lie nearer to ours, so these figures may overstate our errors up to twofold.", "doubts": ["Some of these results are doubtful; see the notes after them."], "with_the_phonons'_scattering": "Its phonons weren't calculated, so its stability is unchecked too.", "Hall_coefficient_at_295_K_for_assumed_scattering_1e-10_m3_C": {"r²SCAN": {"equal_mean_free_paths": {"field along a": 5.66, "field along b": 9.63, "field along c": 10.8, "mean": 8.71}, "equal_relaxation_times": {"field along a": 7.74, "field along b": 9.6, "field along c": 14.3, "mean": 10.6}}, "PBEsol": {"equal_mean_free_paths": {"field along a": 6.76, "field along b": 8.97, "field along c": 9.53, "mean": 8.42}, "equal_relaxation_times": {"field along a": 8.43, "field along b": 9.53, "field along c": 14.0, "mean": 10.6}}, "LAK": {"equal_mean_free_paths": {"field along a": 5.62, "field along b": 9.32, "field along c": 11.3, "mean": 8.77}, "equal_relaxation_times": {"field along a": 7.91, "field along b": 9.2, "field along c": 14.5, "mean": 10.5}}, "HSE06": {"equal_mean_free_paths": {"field along a": 3.3, "field along b": 8.56, "field along c": 12.1, "mean": 7.98}, "equal_relaxation_times": {"field along a": 5.24, "field along b": 7.9, "field along c": 14.8, "mean": 9.32}}, "r²SCAN with spin–orbit coupling": {"equal_mean_free_paths": {"field along a": 5.67, "field along b": 9.62, "field along c": 10.9, "mean": 8.73}, "equal_relaxation_times": {"field along a": 7.82, "field along b": 9.56, "field along c": 14.4, "mean": 10.6}}}, "its_mean_for_equal_paths": {"sign": "All 5 methods with a value have it positive, though they share that assumption.", "range_across_methods_1e-10_m3_C": 0.79, "as_percent_of_their_mean_size": 9.3}, "from_that_mean": {"r²SCAN": {"sign": "as of holes", "Hall_density_1e22_per_cm3": 0.717, "Hall_density_per_atom": 0.107, "Hall_mobility_for_each_nm_of_path_cm2_V_s": 3.64}, "PBEsol": {"sign": "as of holes", "Hall_density_1e22_per_cm3": 0.741, "Hall_density_per_atom": 0.11, "Hall_mobility_for_each_nm_of_path_cm2_V_s": 3.45}, "LAK": {"sign": "as of holes", "Hall_density_1e22_per_cm3": 0.712, "Hall_density_per_atom": 0.106, "Hall_mobility_for_each_nm_of_path_cm2_V_s": 3.68}, "HSE06": {"sign": "as of holes", "Hall_density_1e22_per_cm3": 0.782, "Hall_density_per_atom": 0.116, "Hall_mobility_for_each_nm_of_path_cm2_V_s": 3.38}, "r²SCAN with spin–orbit coupling": {"sign": "as of holes", "Hall_density_1e22_per_cm3": 0.715, "Hall_density_per_atom": 0.106, "Hall_mobility_for_each_nm_of_path_cm2_V_s": 3.64}}, "by_band_in_r²SCAN_for_equal_paths": {"about": "The bands near the Fermi level, upwards in energy, but for those with next to no part. Two that a screw axis sticks together on a face of the zone count as one.", "bands": [{"percent_of_the_conductivity": 1.5, "part_of_the_mean_Hall_coefficient_1e-10_m3_C": 1.22}, {"percent_of_the_conductivity": 56.4, "part_of_the_mean_Hall_coefficient_1e-10_m3_C": 13.4}, {"percent_of_the_conductivity": 37.1, "part_of_the_mean_Hall_coefficient_1e-10_m3_C": -4.14}, {"percent_of_the_conductivity": 5.1, "part_of_the_mean_Hall_coefficient_1e-10_m3_C": -1.79}]}, "magnetoresistance": {"about": "The rise of the resistivity in a field, in % and to no finer than 0.001, for equal paths. It depends only on the field times the path. A mean is over fields and currents along x, y and z. These values have no lab check.", "transverse_mean": {"r²SCAN": {"100 T nm": 4.4, "1000 T nm": 95.0}, "PBEsol": {"100 T nm": 4.6, "1000 T nm": 100.0}, "LAK": {"100 T nm": 4.3, "1000 T nm": 92.0}, "HSE06": {"100 T nm": 4.3, "1000 T nm": 90.0}, "r²SCAN with spin–orbit coupling": {"100 T nm": 4.3, "1000 T nm": 95.0}}, "longitudinal_mean": {"r²SCAN": {"100 T nm": 2.0, "1000 T nm": 33.0}, "PBEsol": {"100 T nm": 2.0, "1000 T nm": 33.0}, "LAK": {"100 T nm": 2.0, "1000 T nm": 34.0}, "HSE06": {"100 T nm": 2.0, "1000 T nm": 33.0}, "r²SCAN with spin–orbit coupling": {"100 T nm": 1.9, "1000 T nm": 33.0}}, "in_r²SCAN_at_100_T_nm": {"field along x": {"current along x": 2.8, "current along y": 5.2, "current along z": 5.6}, "field along y": {"current along x": 5.1, "current along y": 1.8, "current along z": 2.9}, "field along z": {"current along x": 4.8, "current along y": 2.8, "current along z": 1.4}}}, "Fermi_surface": {"r²SCAN": {"rho_lambda_1e-16_ohm_m2": {"along a": 35.7, "along b": 22.0, "along c": 19.3, "mean": 23.9}, "mean_speed_1e5_m_s": 5.51, "ballistic_conductance_1e15_S_m2": {"(001)": 0.354, "(100)": 0.244, "(010)": 0.319, "(110)": 0.281, "(101)": 0.327, "(011)": 0.354, "(111)": 0.334}}, "PBEsol": {"rho_lambda_1e-16_ohm_m2": {"along a": 35.7, "along b": 22.3, "along c": 20.0, "mean": 24.4}, "mean_speed_1e5_m_s": 5.21, "ballistic_conductance_1e15_S_m2": {"(001)": 0.342, "(100)": 0.24, "(010)": 0.315, "(110)": 0.278, "(101)": 0.318, "(011)": 0.343, "(111)": 0.325}}, "LAK": {"rho_lambda_1e-16_ohm_m2": {"along a": 35.2, "along b": 22.1, "along c": 19.1, "mean": 23.8}, "mean_speed_1e5_m_s": 5.48, "ballistic_conductance_1e15_S_m2": {"(001)": 0.357, "(100)": 0.246, "(010)": 0.319, "(110)": 0.282, "(101)": 0.329, "(011)": 0.356, "(111)": 0.335}}, "HSE06": {"rho_lambda_1e-16_ohm_m2": {"along a": 35.3, "along b": 22.6, "along c": 18.4, "mean": 23.6}, "mean_speed_1e5_m_s": 6.71, "ballistic_conductance_1e15_S_m2": {"(001)": 0.368, "(100)": 0.247, "(010)": 0.315, "(110)": 0.281, "(101)": 0.337, "(011)": 0.364, "(111)": 0.341}}, "r²SCAN with spin–orbit coupling": {"rho_lambda_1e-16_ohm_m2": {"along a": 35.8, "along b": 22.1, "along c": 19.3, "mean": 24.0}, "mean_speed_1e5_m_s": 5.49, "ballistic_conductance_1e15_S_m2": {"(001)": 0.353, "(100)": 0.243, "(010)": 0.319, "(110)": 0.28, "(101)": 0.326, "(011)": 0.353, "(111)": 0.333}}}, "at_0_K": {"Hall_coefficient_1e-10_m3_C": {"r²SCAN": {"equal_mean_free_paths": {"field along a": 4.66, "field along b": 11.0, "field along c": 11.9, "mean": 9.19}, "equal_relaxation_times": {"field along a": 7.79, "field along b": 10.2, "field along c": 14.6, "mean": 10.9}}}, "largest_change_of_a_component_with_finer_meshes_and_sheets_in_r²SCAN": {"equal_mean_free_paths": {"1e-10_m3_C": 0.029, "percent_of_the_largest_component": 0.2}, "equal_relaxation_times": {"1e-10_m3_C": 0.037, "percent_of_the_largest_component": 0.3}}}, "copper_calculated_likewise": {"Hall_coefficient_at_295_K_1e-10_m3_C": {"with_the_phonons'_scattering": {"r²SCAN": -0.399, "PBEsol": -0.389, "RPBE": -0.477}, "equal_mean_free_paths": {"r²SCAN": -0.357, "PBEsol": -0.358, "LAK": -0.35, "HSE06": -0.375}, "equal_relaxation_times": {"r²SCAN": -0.452, "PBEsol": -0.453, "LAK": -0.444, "HSE06": -0.472}}, "transverse_magnetoresistance_at_100_T_nm_percent": {"r²SCAN": 0.027, "PBEsol": 0.027, "LAK": 0.027, "HSE06": 0.028}}, "structure_in_r²SCAN": {"conventional_cell": {"lengths_A": [9.553, 11.058, 5.6337], "angles_deg": [90.0, 90.0, 90.0]}, "primitive_vectors_A": [[-4.7765, 5.529, 2.8169], [4.7765, -5.529, 2.8169], [4.7765, 5.529, -2.8169]], "fractional_sites": [["Y", 0.3693, 0.2372, 0.6065], ["Y", 0.6307, 0.7628, 0.3935], ["Y", 0.8693, 0.2628, 0.1321], ["Y", 0.1307, 0.7372, 0.8679], ["Ni", 0.25, 0.25, 0.0], ["Ni", 0.75, 0.75, 0.0], ["Ni", 0.6333, 0.1136, 0.7469], ["Ni", 0.3667, 0.8864, 0.2531], ["Ni", 0.1333, 0.3864, 0.5198], ["Ni", 0.8667, 0.6136, 0.4802], ["Si", 0.25, 0.75, 0.5], ["Si", 0.75, 0.25, 0.5], ["Si", 0.486, 0.25, 0.236], ["Si", 0.014, 0.25, 0.764], ["Si", 0.514, 0.75, 0.764], ["Si", 0.986, 0.75, 0.236], ["Si", 0.1081, 0.1503, 0.2584], ["Si", 0.8919, 0.8497, 0.7416], ["Si", 0.6081, 0.3497, 0.9578], ["Si", 0.3919, 0.6503, 0.0422]]}, "notes_on_the_results": {"doubts": ["In HSE06 the program warned of a possible lower state, with a gap or unpaired spins, though true metals can get that warning too. None was searched for."]}, "run_times": ["relaxation of the crystal in our DFT code, with no result as it ran out of memory: 694 s on 32 vCPUs (AMD EPYC).", "r²SCAN relaxation of the crystal, with a search for lower electronic states, in our DFT code (20 atoms): 135 s on one H100.", "r²SCAN Fermi sheets at 295 K, with their orbits in a magnetic field, in our DFT code, in which at least one calculation stopped for want of memory: 594 s on 16 vCPUs (Intel Xeon).", "r²SCAN Fermi sheets at 295 K, with their orbits in a magnetic field, in our DFT code (20 atoms): 180 s on 16 vCPUs (AMD EPYC).", "r²SCAN Fermi sheets at 0 K, with their orbits in a magnetic field, in our DFT code, 2 runs (20 atoms): 154 to 322 s each on 16 vCPUs (Intel Xeon).", "PBEsol Fermi sheets at 295 K, with their orbits in a magnetic field, in our DFT code, in which at least one calculation stopped for want of memory: 293 s on 16 vCPUs (AMD EPYC).", "PBEsol Fermi sheets at 295 K, with their orbits in a magnetic field, in our DFT code (20 atoms): 249 s on 16 vCPUs (Intel Xeon).", "LAK Fermi sheets at 295 K, with their orbits in a magnetic field, in our DFT code, in which at least one calculation stopped for want of memory: 255 s on 16 vCPUs (AMD EPYC).", "LAK Fermi sheets at 295 K, with their orbits in a magnetic field, in our DFT code (20 atoms): 388 s on 16 vCPUs (Intel Xeon).", "HSE06 Fermi sheets at 295 K, with their orbits in a magnetic field, in our DFT code, in which at least one calculation stopped for want of memory: 902 s on 16 vCPUs (Intel Xeon).", "HSE06 Fermi sheets at 295 K, with their orbits in a magnetic field, in our DFT code (20 atoms): 491 s on 16 vCPUs (Intel Xeon).", "r²SCAN with spin–orbit coupling Fermi sheets at 295 K, with their orbits in a magnetic field, in our DFT code, in which at least one calculation stopped for want of memory: 708 s on 16 vCPUs (AMD EPYC).", "r²SCAN with spin–orbit coupling Fermi sheets at 295 K, with their orbits in a magnetic field, in our DFT code (20 atoms): 396 s on 16 vCPUs (Intel Xeon).", "r²SCAN Fermi sheets at 295 K, for the sum over their triangles, in our DFT code (20 atoms): 134 s on 16 vCPUs (AMD EPYC).", "PBEsol Fermi sheets at 295 K, for the sum over their triangles, in our DFT code (20 atoms): 127 s on 16 vCPUs (AMD EPYC).", "LAK Fermi sheets at 295 K, for the sum over their triangles, in our DFT code (20 atoms): 248 s on 16 vCPUs (Intel Xeon).", "HSE06 Fermi sheets at 295 K, for the sum over their triangles, in our DFT code (20 atoms): 387 s on 16 vCPUs (AMD EPYC).", "r²SCAN with spin–orbit coupling Fermi sheets at 295 K, for the sum over their triangles, in our DFT code, in which at least one calculation stopped for want of memory: 589 s on 16 vCPUs (Intel Xeon).", "r²SCAN with spin–orbit coupling Fermi sheets at 295 K, for the sum over their triangles, in our DFT code (20 atoms): 428 s on 32 vCPUs (Intel Xeon)."]}